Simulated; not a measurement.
{"formula": "NaPuCl4", "space_group": "P4/mmm", "property": "magnetic ground state among collinear orders", "method": {"name": "r²SCAN+U (U = 1 eV on Pu)", "program": "dft", "known_error": "Our tests don't give its error for the magnetic order of a compound of Np or Pu, and it can choose the wrong order, or give one to a crystal that really has none."}, "notes": ["The moments are spins alone, and a site's is that within a sphere whose radius is about 0.4 of its atom's shortest bond.", "The values with spin–orbit coupling rest on a further run, with no atom moved and the spins started along c. All the others leave it out. A small change in an actinide's spin doesn't show that the coupling matters little.", "The moments on plutonium are the spins alone, without the orbital moment, which opposes the spin and is usually as large or larger. The real moments on plutonium, and their order, may be quite different, or they may vanish. With five 5f electrons plutonium's real moment is about 1 μB at most, and with six it is zero, so a larger spin here doesn't mean a larger real moment.", "With spin–orbit coupling a gap in r²SCAN+U is usually too narrow, so it needn't be nearer the real one than the gap without."], "caution": "Some of these results are doubtful; see the notes after them.", "values": {"magnetic_order": "ferromagnetic", "kind_of_order_is_decided_in_this_method": false, "net_moment_μB_per_formula_unit": 5.0, "magnetisation_T": 0.38, "site_moments_μB": {"Pu": 4.8}, "with_spin_orbit": {"sizes_of_spin_moments_μB": {"Pu": 4.63}, "net_spin_moment_μB_per_formula_unit": 4.85}, "without_it_on_the_same_k_points": {"sizes_of_spin_moments_μB": {"Pu": 4.8}, "net_spin_moment_μB_per_formula_unit": 5.0}, "list_of_orders": [{"order": "spins opposed in none of the Pu–Pu pairs at 4.72 Å, none at 4.76 Å and all at 6.82 Å", "energy_meV_per_magnetic_atom": 0.0}, {"order": "spins opposed in none of the Pu–Pu pairs at 4.72 Å, none at 4.76 Å and half at 6.82 Å", "energy_meV_per_magnetic_atom": 0.0}, {"order": "parallel spins", "energy_meV_per_magnetic_atom": 0}, {"order": "spins opposed in none of the Pu–Pu pairs at 4.72 Å, all at 4.76 Å and none at 6.82 Å", "energy_meV_per_magnetic_atom": 0.4}, {"order": "spins opposed in all of the Pu–Pu pairs at 4.72 Å, none at 4.76 Å and all at 6.82 Å", "energy_meV_per_magnetic_atom": 0.9}]}, "structure": {"cell": {"a": 4.737, "c": 6.824}, "sites": [["Na", "1a", 0, 0, 0], ["Pu", "1d", 0.5, 0.5, 0.5], ["Cl", "4i", 0, 0.5, 0.2606]], "relaxed_in": "r²SCAN+U (U = 1 eV on Pu)", "starting_structure": "a calculated one from the Alexandria database"}, "ground_state": {"method": "r²SCAN+U", "program": "dft", "energy_above_hull_meV_per_atom": 26}, "notes_on_the_results": {"notes": ["By their coarse meshes of k-points, the list's energies can be several meV off.", "The lowest orders that were compared lie within 1 meV per magnetic atom of each other, so in this method the crystal would order only below about 10 K, if at all, unless other pairs of spins couple more strongly.", "The magnetic order is undecided, since the lowest states are too close to rank with confidence. One of them has opposed spins and no net moment, and the values are for another.", "This is the lowest state found from ten collinear starts. The list's distances and energies, per Pu, are from rougher runs with fewer k-points, on the structure relaxed from parallel spins. With the full k-points, and relaxed only where that promised a gain, the best other state lies within 0.1 meV per Pu of it. In the rougher runs, an opposed order at +1.4 meV per Pu has a gap in r²SCAN+U that is 0.26 eV wider than parallel spins'. The list leaves out further states, from +0.4 up.", "An order of the f orbitals strains the crystal by up to 0.9% and shifts atoms by up to 0.03 Å, which is averaged out in the structure that is given. Before that averaging, Pu has 8 Cl (2 at 2.85, 4 at 2.88 and 2 at 2.90 Å).", "The electrons with a U may settle in several states, and this is the lowest that a search found in this cell. The orbitals with a U have less symmetry than the starting structure, and the atoms were free to follow. A run that starts from free atoms' orbitals, with high parallel spins, ends instead in a metal. That lies 66 meV per atom above the lowest state that a search of the orbitals finds, with both on a starting guess that a learned potential had relaxed and DFT hadn't."]}}